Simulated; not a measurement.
{"formula": "Pb2As3O6Br", "space_group": "P2_1/m", "property": "Seebeck coefficient against doping and temperature", "of": {"carriers": "holes"}, "method": {"name": "Boltzmann equation at a constant relaxation time, on r²SCAN's bands with spin–orbit coupling", "program": "The DFT code and BoltzTraP2 26.3.1", "known_error": "In our only tests with gaps over 1 eV in r²SCAN, on three oxides and TiCoSb, whose gaps reach 2.2 eV, it fell short of all 14 measured coefficients, typically by a third. Our checks add no k-points between the lines that a note describes, so a value can occasionally be off by several times what they show, above all where many bands cross near an edge, as in a supercell."}, "notes": ["Each mass is that of one parabolic band with as many holes and the same conductivity or Seebeck coefficient.", "The values without an axis are for grains of all orientations side by side. In so low a symmetry the axes are the conductivity's principal ones, which are found anew at each doping and temperature.", "While one sign of carrier conducts, the coefficient depends on how the relaxation time changes with energy, and not on its length. The second set of values has scattering in proportion to the density of states, which in doped crystals missed measurements by more, nearly always falling short, and sometimes had the wrong sign.", "Doping only moves the Fermi level in the static crystal's bands, which is crude at 10²¹ per cm³. Phonon drag and polarons are left out, and whether the crystal can be so doped or so heated isn't calculated.", "The remaining notes are on the crystal's structure and ground state.", "The gap in r²SCAN is typically 20 to 30% too narrow, by our tests.", "With spin–orbit coupling a gap in r²SCAN is usually too narrow, so it needn't be nearer the real one than the gap without."], "caution": "Some of these results are doubtful; see the notes after them.", "values": {"net_doping_per_cm3": [1e+18, 1e+19, 1e+20, 1e+21], "seebeck_coefficient_microvolt_per_K": {"300 K": [663, 464, 267, 74], "600 K": [726, 528, 329, 137], "900 K": [775, 577, 379, 188]}, "seebeck_coefficient_with_scattering_by_density_of_states_microvolt_per_K": {"300 K": [628, 430, 236, 47], "600 K": [694, 496, 298, 102], "900 K": [742, 543, 345, 153]}, "seebeck_coefficient_by_axis_microvolt_per_K": {"best conducting": {"300 K": [663, 464, 265, 57], "600 K": [709, 510, 311, 111], "900 K": [753, 555, 357, 165]}, "second": {"300 K": [658, 460, 264, 78], "600 K": [730, 532, 334, 145], "900 K": [785, 587, 389, 200]}, "third": {"300 K": [669, 471, 276, 96], "600 K": [746, 548, 351, 161], "900 K": [791, 592, 394, 199]}}, "conductivity_over_relaxation_time_1e18_per_ohm_m_s": {"300 K": [0.0079, 0.079, 0.77, 6.0], "600 K": [0.0052, 0.052, 0.51, 4.1], "900 K": [0.0038, 0.038, 0.37, 3.2]}, "conductivity_over_relaxation_time_by_axis_1e18_per_ohm_m_s": {"best conducting": {"300 K": [0.01, 0.1, 1.0, 7.6], "600 K": [0.0063, 0.063, 0.62, 4.6], "900 K": [0.0042, 0.042, 0.41, 3.4]}, "second": {"300 K": [0.0076, 0.076, 0.73, 5.6], "600 K": [0.005, 0.05, 0.49, 4.0], "900 K": [0.0038, 0.038, 0.37, 3.3]}, "third": {"300 K": [0.0057, 0.057, 0.56, 4.7], "600 K": [0.0043, 0.042, 0.42, 3.7], "900 K": [0.0034, 0.034, 0.34, 3.1]}}, "fermi_level_below_the_valence_band_top_eV": {"300 K": [-0.14, -0.08, -0.02, 0.07], "600 K": [-0.34, -0.22, -0.1, 0.04], "900 K": [-0.56, -0.38, -0.2, -0.01]}, "conductivity_mass_in_electron_masses": {"300 K": [3.6, 3.6, 3.7, 4.7], "600 K": [5.4, 5.4, 5.5, 6.9], "900 K": [7.4, 7.4, 7.5, 8.7]}, "seebeck_mass_in_electron_masses": {"300 K": [3.7, 3.7, 3.6, 2.5], "600 K": [3.0, 3.0, 3.0, 2.7], "900 K": [3.0, 3.0, 2.9, 2.9]}, "highest_power_factor_over_relaxation_time_1e10_W_per_m_K2_s": {"300 K": 6.7, "600 K": 8.6, "900 K": 11}, "doping_at_that_power_factor_per_cm3": {"300 K": 3e+20, "600 K": 5e+20, "900 K": 1e+21}, "seebeck_coefficient_at_that_power_factor_microvolt_per_K": {"300 K": 183, "600 K": 189, "900 K": 188}, "gap_of_these_bands_eV": 3.41}, "structure": {"cell": {"a": 8.344, "b": 5.378, "c": 10.776, "beta": 107.48}, "sites": [["Pb", "2e", 0.0315, 0.25, 0.221], ["Pb", "2e", 0.157, 0.25, 0.6076], ["As", "2e", 0.6002, 0.25, 0.1845], ["As", "2e", 0.6037, 0.25, 0.8352], ["As", "2e", 0.7346, 0.25, 0.5831], ["O", "2e", 0.7655, 0.25, 0.7597], ["O", "2e", 0.7998, 0.25, 0.2977], ["O", "4f", 0.1185, 0.509, 0.4087], ["O", "4f", 0.4809, 0.0032, 0.7368], ["Br", "2e", 0.1919, 0.25, 0.9236]], "relaxed_in": "r²SCAN", "starting_structure": "a calculated one from the Materials Project"}, "ground_state": {"method": "r²SCAN", "program": "dft", "energy_above_hull_meV_per_atom": 0, "magnetic_order": "none"}, "notes_on_the_results": {"notes": ["The bands have a gap of 3.41 eV, against a gap of 3.70 eV without spin–orbit coupling.", "Within 0.3 eV of their top, the valence bands have maxima at the zone-boundary point k = (0.5, 0, 0) (one valley), at the zone-boundary point k = (0, 0.5, 0) (one valley, 0.14 eV lower) and at the zone-boundary point k = (0.5, 0, −0.5) (one valley, 0.16 eV lower). Here k is in the reciprocal axes of the conventional cell. Valleys with a barrier of under 15 meV between them count as one. Where two bands cross, the interpolation can make the crossing look like a valley.", "The sums count the calculated bands' states within 1.2 eV of the band edges, with BoltzTraP2's limit on the Fermi function's argument (fd._FD_XMAX) set to 60. For the second set, our script finds the mean squared velocity at each energy in bins of 0.005 meV, on up to eight randomly shifted k-meshes.", "BoltzTraP2 interpolated the bands from 301 k-points that symmetry leaves distinct, and misses further points near the edges by about 1 meV. The crystal's lattice planes lie up to 10.3 Å apart, so each k-point near a band edge was put on a line of 12 across the zone, at right angles to those planes. As a check, the sums were repeated with lines of half as many, and with a Fourier series that is smoother from one line to the next, each time with other random shifts. That changes the given tables of Seebeck coefficients and conductivities by 3% or less, with a coefficient's size taken as at least 86 μV/K and at most 500.", "The highest power factor is sought among the dopings of 10¹⁷ to 10²¹ per cm³ that give the coefficient the carriers' own sign, and leave the Fermi level within 0.5 eV of the gap. At 900 K it is still rising at one of those limits."]}, "run_times": {"this_property": ["r²SCAN+SOC single point with band energies, 2 runs (24 atoms, 24 k-points): 52 s (bands at 33 k-points) and 2.6 min (bands at 108 k-points) on 16 vCPUs (Intel Xeon).", "r²SCAN+SOC single point with band energies, 2 runs (24 atoms, 24 k-points, bands at 97 k-points): 85 s to 2.1 min each on 16 vCPUs (Intel Xeon).", "BoltzTraP2, band interpolation and Boltzmann transport, 3 runs (24 atoms, 17 bands): from 11 s (154 irreducible k-points) to 25 s (301 irreducible k-points) on 4 vCPUs (AMD EPYC), summing to 48 s.", "BoltzTraP2, band interpolation and search for valleys (24 atoms, 17 bands, 113 irreducible k-points): 2 s on 4 vCPUs (Intel Xeon).", "Together these used 1.9 vCPU-hours."]}}